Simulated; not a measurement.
{"formula": "Y2Co3IrP4", "space_group": "P-4m2", "property": "Bader charges", "method": {"name": "r²SCAN, with Bader's analysis of the density", "program": "our DFT code", "known_error": "In our tests on over 100 crystals, our DFT code's and VASP's mean charges of an element differed by 0.01 e in the median, and by about 0.3 e at most, in perchlorates, where our DFT code's match a calculation with all the electrons."}, "notes": ["Sites are numbered by element in the order of the structure's list, and are given only where an element's atoms differ by 0.05 e or more.", "A Bader charge is not an oxidation state: in a salt it's usually smaller, and in an alloy it also counts how the atoms share the space.", "Our own script averages the atoms' charges, and gives any maximum of the density on a bond between two like atoms of a non-metal or metalloid to those atoms.", "Electrons between the atoms, as in an electride, count as an atom's unless the density has a maximum there.", "The values leave out spin–orbit coupling.", "The remaining notes are on the crystal's structure and ground state.", "r²SCAN puts the magnetic metals Cr, Fe and Co too low in energy beside many of their compounds, so one that has been made can seem unstable, most of all where that element is among its competing phases."], "caution": "The crystal's structure or ground state is in some doubt; see the notes after the results.", "values": {"mean_charges_e": {"Y": 1.75, "Co": -0.08, "Ir": -0.75, "P": -0.63}, "charges_of_unlike_sites_e": {"Co1": 0.13, "Co2": -0.19, "P1": -0.58, "P2": -0.59, "P3": -0.67}, "mean_basin_volumes_Å3": {"Y": 13.5, "Co": 11.5, "Ir": 18.7, "P": 15.4}}, "structure": {"cell": {"a": 3.936, "c": 9.151}, "sites": [["Y", "2g", 0, 0.5, 0.2622], ["Co", "1a", 0, 0, 0], ["Co", "2g", 0, 0.5, 0.61], ["Ir", "1b", 0.5, 0.5, 0], ["P", "1c", 0.5, 0.5, 0.5], ["P", "1d", 0, 0, 0.5], ["P", "2g", 0, 0.5, 0.8537]], "relaxed_in": "r²SCAN", "starting_structure": "a calculated one from the Alexandria database"}, "ground_state": {"method": "r²SCAN", "program": "our DFT code", "energy_above_hull_meV_per_atom": 37, "magnetic_order": "antiferromagnetic"}, "notes_on_the_results": {"notes": ["The remaining notes are on the crystal's structure and ground state.", "DFT often gives a metal weak moments that the real one lacks, so this one's may not be real."]}, "run_times": {"this_property": ["Our DFT code, r²SCAN single point with Bader charges (20 atoms, 384 k-points, spin-polarised): 2.1 min on 16 vCPUs (AMD EPYC)."]}}